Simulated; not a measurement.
{"formula": "Y2PIBr", "space_group": "P3m1", "property": "relaxed structure and formation energy", "method": {"name": "r²SCAN+rVV10", "program": "dft", "known_error": "On layered crystals in our tests, it missed measured formation enthalpies by 0.08 eV per atom and volumes by 1.9% on average. Its competing phases and elements may have used any of our builds. Put on one zero, their energies agreed within 0.13 meV per atom in nine of ten, but about one magnetic run in fifty ended in another state."}, "notes": ["A learned potential took the relaxation's first steps, and DFT finished it. No distortion of lower symmetry was looked for, except any that an order of spins or orbitals brings, so the crystal may be unstable against one.", "The values with spin–orbit coupling rest on a further run, with no atom moved. All the others leave it out.", "The hull is built from a list of measured and predicted phases of these elements, in the same method. Most of those were relaxed by a learned potential and then loosely by DFT, which in a few left the potential's cell as it was.", "In our tests the cohesive energies of 22 transition metals missed by 0.4 eV per atom on average, and a compound carries its elements' errors in proportion.", "The states at the Fermi level are averaged over about 0.1 eV.", "A label such as Y1 counts that element's sites, in the structure's order.", "Our list of phases has no other structure of this formula, so none was compared."], "values": {"formation_energy_eV_per_atom": -1.899, "energy_above_hull_meV_per_atom": 4, "cohesive_energy_eV_per_atom": 4.93, "band_gap_eV": 0.0, "states_at_fermi_level_per_eV_per_atom": 0.27, "unenhanced_sommerfeld_coefficient_mJ_per_K2_per_mol_of_atoms": 0.63, "density_g_per_cm3": 4.8, "volume_Å3_per_atom": 28.76, "magnetic_order": "none", "formation_energy_with_spin_orbit_eV_per_atom": -1.893, "band_gap_with_spin_orbit_eV": 0.0, "states_at_fermi_level_with_spin_orbit_per_eV_per_atom": 0.27, "dimensions_of_bonding": 2, "is_polar": true, "nearest_neighbours_Å": {"Y–P": 2.77, "Y–Br": 2.94, "Y–I": 3.11}, "neighbours": {"Y1": "3 P at 2.77 Å and 3 Br at 2.94 Å [YP₃Br₃ octahedron, angles 87 to 94°]", "Y2": "3 P at 2.78 Å and 3 I at 3.11 Å [YP₃I₃ octahedron, angles 81 to 93°]", "P": "6 Y (3 at 2.77 and 3 at 2.78 Å)", "I": "3 Y at 3.11 Å", "Br": "3 Y at 2.94 Å"}, "shortest_distances_of_other_pairs_Å": {"Y–Y": 3.8}, "lowest_mixture_of_other_formulas": [{"formula": "Y2PBr2", "space_group": "R-3m", "share_of_atoms": 0.5, "formation_energy_eV_per_atom": -2.035, "structure_is_from": "our own calculations"}, {"formula": "Y2PI2", "space_group": "P-3m1", "share_of_atoms": 0.5, "formation_energy_eV_per_atom": -1.771, "structure_is_by_analogy": true}], "energy_above_that_mixture_meV_per_atom": 4}, "structure": {"cell": {"a": 4.039, "c": 10.179}, "sites": [["Y", "1a", 0, 0, 0], ["Y", "1b", "1/3", "2/3", 0.2952], ["P", "1c", "2/3", "1/3", 0.1473], ["I", "1a", 0, 0, 0.4972], ["Br", "1b", "1/3", "2/3", 0.8239]], "relaxed_in": "r²SCAN+rVV10", "before_relaxation": {"source": "a calculated one from the Open Quantum Materials Database", "space_group": "P3m1", "cell": {"a": 4.06, "c": 10.515}, "sites": [["Y", "1a", 0, 0, 0], ["Y", "1b", "1/3", "2/3", 0.2865], ["P", "1c", "2/3", "1/3", 0.1429], ["I", "1a", 0, 0, 0.4835], ["Br", "1b", "1/3", "2/3", 0.8272]]}}, "notes_on_the_results": {"notes": ["Through its 3 P and 3 Br, Y1 shares edges with 9 Y, and corners with 3 Y (Y–P–Y 180°). Through its 3 P and 3 I, Y2 shares edges with 9 Y, and corners with 3 Y (Y–P–Y 180°).", "The strongest bonds, judged by their lengths, form layers, and the shortest contact between those is I–Br at 4.06 Å.", "The formation energy is relative to hcp Y (ferromagnetic in r²SCAN+rVV10, unlike the real metal; the moments lower that metal by about 40 meV per Y atom), black P (measured enthalpies usually start from red P or else from white P, which lies higher), solid I₂ and solid Br₂.", "No lower state came from starting with parallel spins."]}, "run_times": {"relaxation_and_ground_state": ["The learned potential PET-MAD, first guess at the structure, which DFT may not use (5 atoms): 15 s on 4 vCPUs (AMD EPYC).", "r²SCAN+rVV10 single point, 4 runs (5 atoms): from 7 s (243 k-points, light settings) to 15 s (72 k-points, spin-polarised) on 4 vCPUs (Intel Xeon), summing to 48 s.", "r²SCAN+rVV10 relaxation (5 atoms, 243 k-points, 7 steps): 22 s on 4 vCPUs (Intel Xeon).", "r²SCAN+rVV10 relaxation (5 atoms, 576 k-points, 4 steps): 12 s on 16 vCPUs (Intel Xeon).", "r²SCAN+rVV10 single point with band energies (5 atoms, 400 k-points, bands at 206 k-points): 7 s on 16 vCPUs (Intel Xeon).", "r²SCAN+rVV10 single point with density of states (5 atoms, 144 k-points, 1,152-point k-mesh for the density of states): 20 s on 4 vCPUs (Intel Xeon).", "r²SCAN+rVV10+SOC single point with density of states (5 atoms, 144 k-points, 1,152-point k-mesh for the density of states): 24 s on 16 vCPUs (Intel Xeon).", "Together these used 18 vCPU-minutes."]}}